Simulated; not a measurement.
{"formula": "MgFePt6", "space_group": "P4/mmm", "property": "orbital make-up of the electronic states", "method": {"name": "r²SCAN, with Löwdin's projections of the states", "program": "our DFT code", "known_error": "In our tests on 61 crystals, our DFT code and VASP agreed within 0.05 eV on a centre and 1 point on a share nine times in ten, but another choice of orbitals often changes a share by 10 to 60% of itself, and typically moves a centre by 0.1 eV, or by 0.3 for an early metal's d and 0.7 for a metal's p."}, "notes": ["Our DFT code projects the states on free atoms' orbitals, made orthogonal by Löwdin's method, and our own script averages over energy, so counts and shares are approximate.", "A shell's centre is the mean energy of the middle 80% of its filled states, over all its element's atoms, and its marks are the means around their 10% and 90% points. Its count includes its share of the bonds, so a formally empty shell has one too.", "Energies are from the Fermi level, and states are counted down to −12 eV. A shell may have gaps between its marks, so its centre is a mean and needn't be a level. Weight in a distant band can pull a mark far out, and the centre too.", "Densities of states are of both spins, and are converged to about 5%, except beside narrow peaks and in dips. Those at the Fermi level are averaged over about 0.1 eV, so beside a steep edge they take in its tail.", "The rest of the states lies in shells that aren't named, such as most elements' outer s, or in no orbital, as between the atoms. Most metals' empty p shells aren't projected on, so their neighbours' counts and shares take in part of that weight.", "These states are calculated without spin–orbit coupling, which would split Pt 5d.", "The remaining notes are on the crystal's structure and ground state.", "r²SCAN can give a metal moments that are too large, or that the real one lacks, and can choose the wrong order."], "values": {"filled_shells": {"Fe 3d": {"electrons_per_atom": 6.4, "centre_eV": -4.16, "lower_mark_eV": -6.2, "upper_mark_eV": -1.4}, "Pt 5d": {"electrons_per_atom": 9.0, "centre_eV": -3.51, "lower_mark_eV": -6.0, "upper_mark_eV": -1.1}}, "states_at_the_fermi_level_per_eV_per_atom": 0.75, "mean_states_per_eV_per_atom_in_ranges_from_the_fermi_level": {"−1.5 to 0 eV": 0.82, "−0.3 to 0 eV": 0.68, "0 to 0.3 eV": 0.72, "0 to 1.5 eV": 0.63}, "shares_at_the_fermi_level_percent": {"Pt 5d": 78, "Fe 3d": 6, "the rest": 16}, "states_at_the_fermi_level_per_eV_per_atom_of_its_element": {"Fe 3d": 0.36, "Pt 5d": 0.78}}, "structure": {"cell": {"a": 3.91, "c": 7.801}, "sites": [["Mg", "1a", 0, 0, 0], ["Fe", "1b", 0, 0, 0.5], ["Pt", "1c", 0.5, 0.5, 0], ["Pt", "1d", 0.5, 0.5, 0.5], ["Pt", "4i", 0, 0.5, 0.2563]], "relaxed_in": "r²SCAN", "starting_structure": "a calculated one from the Open Quantum Materials Database"}, "ground_state": {"method": "r²SCAN", "program": "our DFT code", "energy_above_hull_meV_per_atom": 0, "magnetic_order": "ferromagnetic"}, "notes_on_the_results": {"notes": ["Within 1.5 eV of the Fermi level the density of states, per eV and atom and averaged over about 0.1 eV, is highest (1.33) at the lower end of that range. Within 1.5 eV of the Fermi level it is lowest (0.29) at +1.35 eV."]}, "run_times": {"this_property": ["Our DFT code, r²SCAN single point with density of states (8 atoms, 405 k-points, 2,601-point k-mesh for the density of states, spin-polarised): 29 s on 16 vCPUs (AMD EPYC)."]}}